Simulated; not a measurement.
{"formula": "LaPd4CuSn2", "space_group": "R-3m", "property": "Bader charges", "method": {"name": "r²SCAN, with Bader's analysis of the density", "program": "our DFT code", "known_error": "In our tests on over 100 crystals, our DFT code's and VASP's mean charges of an element differed by 0.01 e in the median, and by about 0.3 e at most, in perchlorates, where our DFT code's match a calculation with all the electrons."}, "notes": ["Sites are numbered by element in the order of the structure's list, and are given only where an element's atoms differ by 0.05 e or more.", "A Bader charge is not an oxidation state: in a salt it's usually smaller, and in an alloy it also counts how the atoms share the space.", "Our own script averages the atoms' charges, and gives any maximum of the density on a bond between two like atoms of a non-metal or metalloid to those atoms.", "Electrons between the atoms, as in an electride, count as an atom's unless the density has a maximum there.", "The values leave out spin–orbit coupling."], "structure": {"cell": {"a": 4.452, "c": 26.698}, "sites": [["La", "3a", 0, 0, 0], ["Pd", "6c", 0, 0, 0.1353], ["Pd", "6c", 0, 0, 0.4035], ["Cu", "3b", 0, 0, 0.5], ["Sn", "6c", 0, 0, 0.2372]], "relaxed_in": "r²SCAN", "starting_structure": "a calculated one from the Alexandria database"}, "values": {"mean_charges_e": {"La": 1.59, "Pd": -0.7, "Cu": 0.22, "Sn": 0.48}, "charges_of_unlike_sites_e": {"Pd1": -0.46, "Pd2": -0.93}, "mean_basin_volumes_Å3": {"La": 22.8, "Pd": 20.1, "Cu": 11.7, "Sn": 19.0}}, "ground_state": {"method": "r²SCAN", "program": "our DFT code", "energy_above_hull_meV_per_atom": 63, "magnetic_order": "none"}, "run_times": {"this_property": ["Our DFT code, r²SCAN single point with Bader charges (8 atoms, 722 k-points): 28 s on 4 vCPUs (AMD EPYC)."]}}